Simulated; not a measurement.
{"formula": "Mg14NiCoO16", "space_group": "P4/mmm", "property": "refractive index and optical absorption", "method": {"name": "r²SCAN+U by independent particles, moved to HSE06's gap, without excitons, local fields, phonons or spin–orbit coupling", "program": "dft", "known_error": "We have no test on magnets, and in our tests on 54 other crystals with direct gaps over 1.2 eV, it missed the refractive index measured below the gap by 3% on average."}, "notes": ["In a magnet one shift for all transitions is crude, and those within an ion's own shell, which colour many such crystals, are missing. Its magnetic order, with its orbitals, has less symmetry than the given structure, and so adds to any difference between polarisations. Domains, or warmth, would average that part out.", "The onsets share the error of HSE06's gap. In our tests on 44 magnetic insulators of 3d metals, HSE06 missed the measured gap, mostly an edge of absorption, by 0.7 eV on average, and was usually too wide.", "The remaining notes are on the crystal's structure and ground state.", "In our tests on oxides, the gap in r²SCAN with a U missed measured ones by 0.5 eV on average, and was about as often too wide as too narrow.", "r²SCAN+U can choose the wrong magnetic order, or give one to a crystal that really has none."], "values": {"refractive_index_at_long_wavelengths": 1.74, "electronic_permittivity": 3.02, "refractive_index_at_589_nm": 1.76, "refractive_index_at_589_nm_by_polarisation": {"across c": 1.75, "along c": 1.77}, "birefringence_at_long_wavelengths": 0.016, "birefringence_at_589_nm": 0.019, "abbe_number": 55, "onset_of_direct_absorption_at_1_per_μm_eV": 5.33, "onset_above_band_gap_eV": 0.66, "onset_of_direct_absorption_at_10_per_μm_eV": 5.61, "direct_absorption_at_589_nm_per_μm": 0, "efficiency_of_an_ideal_solar_cell_0.5_μm_thick_by_direct_absorption_percent": 0.0}, "structure": {"cell": {"a": 8.412, "c": 4.207}, "sites": [["Mg", "2e", 0, 0.5, 0.5], ["Mg", "4k", 0.2495, 0.2495, 0.5], ["Mg", "4l", 0.2489, 0, 0], ["Mg", "4n", 0.2499, 0.5, 0], ["Ni", "1b", 0, 0, 0.5], ["Co", "1d", 0.5, 0.5, 0.5], ["O", "1a", 0, 0, 0], ["O", "1c", 0.5, 0.5, 0], ["O", "2f", 0, 0.5, 0], ["O", "4j", 0.25, 0.25, 0], ["O", "4m", 0.2506, 0, 0.5], ["O", "4o", 0.2468, 0.5, 0.5]], "relaxed_in": "r²SCAN+U (U = 2.4 eV on Ni and 2.3 eV on Co)", "starting_structure": "a calculated one from the Materials Project"}, "ground_state": {"method": "r²SCAN+U", "program": "dft", "energy_above_hull_meV_per_atom": 1, "magnetic_order": "antiferromagnetic"}, "notes_on_the_results": {"notes": ["Every transition is moved up by 1.13 eV, which makes the least direct gap 4.69 eV, as in HSE06. The band gap in HSE06 is 4.67 eV, and without phonons nothing is absorbed between the two. The calculated cell, of 64 atoms, is nearly 32 copies of a smaller one, whose bands it folds together, so the least direct gap here may be an indirect gap of that smaller cell.", "The transition across r²SCAN+U's least direct gap is forbidden or nearly so: its Kane energy 2|p|²/m is under 0.01 eV. The first transition at that point whose mean Kane energy is 1 eV or more lies 1.93 eV higher.", "Direct absorption that is under 1 per μm, but can still matter in a thick piece, begins at the least direct gap of 4.69 eV.", "Some polarisation reaches 1 per μm at 5.14 eV, and each has done so by 5.33 eV. But they don't all reach it at once until 5.62 eV. By axis, it is first reached at 5.33 eV across c and 5.14 eV along c.", "Up to 12 eV, the mean ε₂, smoothed by 0.1 eV, has a peak of 0.68 at 5.7 eV."]}, "run_times": {"this_property": ["HSE06 single point with band energies (64 atoms, 12 k-points, bands at 5 k-points, spin-polarised): 2.6 min on 32 vCPUs (AMD EPYC).", "r²SCAN+U single point with independent-particle optics (64 atoms, 96 k-points, 48-point k-mesh for the optics, 440 bands, k·p interpolation between the k-points, spin-polarised): 3.0 min on 16 vCPUs (AMD EPYC).", "r²SCAN+U single point with independent-particle optics (64 atoms, 96 k-points, 1 k-point for the optics, 115 empty bands, spin-polarised): 2.5 min on 16 vCPUs (AMD EPYC).", "Together these used 2.9 vCPU-hours."]}}